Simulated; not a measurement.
{"formula": "Ho2HfS5", "space_group": "Pnma", "property": "orbital make-up of the electronic states", "method": {"name": "r²SCAN, with Löwdin's projections of the states", "program": "our DFT code", "known_error": "In our tests on 61 crystals, our DFT code and VASP agreed within 0.05 eV on a centre and 1 point on a share nine times in ten, but another choice of orbitals often changes a share by 10 to 60% of itself, and typically moves a centre by 0.1 eV, or by 0.3 for an early metal's d and 0.7 for a metal's p."}, "notes": ["Our DFT code projects the states on free atoms' orbitals, made orthogonal by Löwdin's method, and our own script averages over energy, so counts and shares are approximate.", "A shell's centre is the mean energy of the middle 80% of its filled states, over all its element's atoms, and its marks are the means around their 10% and 90% points. Its count includes its share of the bonds, so a formally empty shell has one too.", "Energies are from the valence-band top, and states are counted down to −17 eV. A shell may have gaps between its marks, so its centre is a mean and needn't be a level. Weight in a distant band can pull a mark far out, and the centre too.", "The shares of the highest filled and the lowest empty state are means over any states that are degenerate with them. Those within 0.3 eV can differ, since a flatter band nearby can outweigh that state.", "The rest of the states lies in shells that aren't named, such as most elements' outer s, or in no orbital, as between the atoms. Most metals' empty p shells aren't projected on, so their neighbours' counts and shares take in part of that weight.", "The d shell of Ho is wide enough to take in part of the neighbours' states, so its weight in the filled states can be too high.", "These states are calculated without spin–orbit coupling, which would split Hf 5d.", "The remaining notes are on the crystal's structure and ground state.", "Ho is calculated as trivalent, with its 4f electrons held in the core, so their moment and levels are left out. Its PAW file is pslibrary's, regenerated with an added f projector that was set by agreement with VASP.", "The gap in r²SCAN is typically 20 to 30% too narrow, by our tests.", "The ground state's values with spin–orbit coupling are our DFT code's without it, plus the changes that VASP finds in r²SCAN, since our DFT code can't add it with our PAW files that hold 4f electrons in the core."], "structure": {"cell": {"a": 11.51, "b": 7.686, "c": 7.224}, "sites": [["Ho", "8d", 0.179, 0.0028, 0.0204], ["Hf", "4c", 0.4949, 0.25, 0.0754], ["S", "4c", 0.2076, 0.25, 0.3092], ["S", "4c", 0.319, 0.25, 0.8311], ["S", "4c", 0.4968, 0.25, 0.448], ["S", "8d", 0.0947, 0.0359, 0.6601]], "relaxed_in": "r²SCAN", "starting_structure": "a calculated one from the Materials Project"}, "values": {"filled_shells": {"Ho 5d": {"electrons_per_atom": 1.8, "centre_eV": null, "lower_mark_eV": null, "upper_mark_eV": -1.2}, "Hf 5d": {"electrons_per_atom": 2.6, "centre_eV": null, "lower_mark_eV": null, "upper_mark_eV": -1.1}, "S 3p": {"electrons_per_atom": 4.7, "centre_eV": -2.61, "lower_mark_eV": -4.6, "upper_mark_eV": -0.8}}, "shares_within_0.3_eV_of_the_valence_band_top_percent": {"S 3p": 90, "Hf 5d": 4, "Ho 5d": 3, "the rest": 3}, "shares_within_0.3_eV_of_the_conduction_band_bottom_percent": {"Ho 5d": 61, "Hf 5d": 16, "S 3p": 10, "the rest": 12}, "shares_of_the_highest_filled_state_percent": {"S 3p": 95, "Ho 5d": 2, "Hf 5d": 1, "the rest": 2}, "shares_of_the_lowest_empty_state_percent": {"Ho 5d": 69, "S 3p": 10, "Hf 5d": 10, "the rest": 11}}, "ground_state": {"method": "r²SCAN", "program": "our DFT code", "energy_above_hull_meV_per_atom": 15, "magnetic_order_without_4f_moments": "none"}, "notes_on_the_results": {"notes": ["Part of Ho 5d lies far down, among the s bands, which pull its lower mark down to −12.2 eV, and can pull its centre too, which comes out at −4.04 eV, so neither is given as a value.", "Part of Hf 5d lies far down, among the s bands, which pull its lower mark down to −11.6 eV, and can pull its centre too, which comes out at −3.86 eV, so neither is given as a value."]}, "run_times": {"this_property": ["Our DFT code, r²SCAN single point with density of states (32 atoms, 48 k-points, 320-point k-mesh for the density of states): 1.7 min on 16 vCPUs (AMD EPYC)."]}}